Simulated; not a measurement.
{"formula": "LaNi2Ga2", "space_group": "P4/nmm", "property": "orbital make-up of the electronic states", "method": {"name": "r²SCAN, with Löwdin's projections of the states", "program": "our DFT code", "known_error": "In our tests on 61 crystals, our DFT code and VASP agreed within 0.05 eV on a centre and 1 point on a share nine times in ten, but another choice of orbitals often changes a share by 10 to 60% of itself, and typically moves a centre by 0.1 eV, or by 0.3 for an early metal's d and 0.7 for a metal's p."}, "notes": ["Our DFT code projects the states on free atoms' orbitals, made orthogonal by Löwdin's method, and our own script averages over energy, so counts and shares are approximate.", "A shell's centre is the mean energy of the middle 80% of its filled states, over all its element's atoms, and its marks are the means around their 10% and 90% points. Its count includes its share of the bonds, so a formally empty shell has one too.", "Energies are from the Fermi level, and states are counted down to −12 eV, or −17 for La 5d, Ga 4s and Ga 4p. A shell may have gaps between its marks, so its centre is a mean and needn't be a level. Weight in a distant band can pull a mark far out, and the centre too.", "Densities of states are of both spins, and are converged to about 5%, except beside narrow peaks and in dips. Those at the Fermi level are averaged over about 0.1 eV, so beside a steep edge they take in its tail.", "The rest of the states lies in shells that aren't named, such as most elements' outer s, or in no orbital, as between the atoms. Most metals' empty p shells aren't projected on, so their neighbours' counts and shares take in part of that weight.", "The d shell of La is wide enough to take in part of the neighbours' states, so its weight in the filled states and at the Fermi level can be too high.", "The f shell of La is empty in the free atom, so its count is mixed in from other states, and its weight in the filled states and at the Fermi level depends much on the projection."], "structure": {"origin_choice": 2, "cell": {"a": 4.254, "c": 9.577}, "sites": [["La", "2c", 0.25, 0.25, 0.2439], ["Ni", "2a", 0.75, 0.25, 0], ["Ni", "2c", 0.25, 0.25, 0.6285], ["Ga", "2b", 0.75, 0.25, 0.5], ["Ga", "2c", 0.25, 0.25, 0.8824]], "relaxed_in": "r²SCAN", "starting_structure": "a calculated one from the Open Quantum Materials Database"}, "values": {"filled_shells": {"La 5d": {"electrons_per_atom": 2.2, "centre_eV": -2.66, "lower_mark_eV": -6.9, "upper_mark_eV": -0.3}, "La 4f": {"electrons_per_atom": 0.2, "centre_eV": -1.7, "lower_mark_eV": -4.3, "upper_mark_eV": -0.3}, "Ni 3d": {"electrons_per_atom": 8.9, "centre_eV": -1.83, "lower_mark_eV": -2.8, "upper_mark_eV": -1.0}, "Ga 4s": {"electrons_per_atom": 1.2, "centre_eV": -6.61, "lower_mark_eV": -8.5, "upper_mark_eV": -2.7}, "Ga 4p": {"electrons_per_atom": 2.3, "centre_eV": -2.78, "lower_mark_eV": -7.5, "upper_mark_eV": -0.5}}, "states_at_the_fermi_level_per_eV_per_atom": 0.69, "mean_states_per_eV_per_atom_in_ranges_from_the_fermi_level": {"−1.5 to 0 eV": 0.86, "−0.3 to 0 eV": 0.7, "0 to 0.3 eV": 0.75, "0 to 1.5 eV": 0.53}, "shares_at_the_fermi_level_percent": {"Ni 3d": 33, "Ga 4p": 33, "La 5d": 23, "Ga 4s": 3, "La 4f": 2, "the rest": 7}, "states_at_the_fermi_level_per_eV_per_atom_of_its_element": {"La 5d": 0.78, "La 4f": 0.08, "Ni 3d": 0.57, "Ga 4s": 0.05, "Ga 4p": 0.56}}, "ground_state": {"method": "r²SCAN", "program": "our DFT code", "energy_above_hull_meV_per_atom": 9, "magnetic_order": "none"}, "notes_on_the_results": {"notes": ["Within 1.5 eV of the Fermi level the density of states, per eV and atom and averaged over about 0.1 eV, is highest (3.39) at the lower end of that range. Within 1.5 eV of the Fermi level it is lowest (0.35) at +1.30 eV."]}, "run_times": {"this_property": ["Our DFT code, r²SCAN single point with density of states (10 atoms, 256 k-points, 1,792-point k-mesh for the density of states): 22 s on 16 vCPUs (AMD EPYC)."]}}